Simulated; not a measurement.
{"formula": "FeCo3Zn2", "space_group": "Cmmm", "property": "magnetic ground state among collinear orders", "method": {"name": "r²SCAN", "program": "dft", "known_error": "On metals of V to Ni other than oxides and halides in our tests, it told rightly whether a magnet has a net moment or is an antiferromagnet in 82 of 96, made strong magnets' net moments 14% too large on average, and gave moments to 13 of 22 that have no magnetic order. Its competing phases and elements may have used any of our builds. Put on one zero, their energies agreed within 0.13 meV per atom in nine of ten, but about one magnetic run in fifty ended in another state."}, "notes": ["The moments are spins alone, and a site's is that within a sphere whose radius is about 0.4 of its atom's shortest bond.", "A label such as Co1 counts that element's sites, in the structure's order.", "r²SCAN puts the magnetic metals Cr, Fe and Co too low in energy beside many of their compounds, so one that has been made can seem unstable, most of all where that element is among its competing phases.", "Plain r²SCAN's moments in the antiferromagnetic metals that we tested were about right where the measured ones are large, but 1 to 2 μB too high where those are about 2 μB or less. Plain r²SCAN also gives moments, small or large, to many metals that have no magnetic order."], "caution": "Some of these results are doubtful; see the notes after them.", "values": {"magnetic_order": "antiferromagnetic", "kind_of_order_is_decided_in_this_method": false, "net_moment_μB_per_formula_unit": 0.0, "site_moments_μB": {"Fe": [2.98, -2.98], "Co1": [1.57, -1.57], "Co2": [1.58, -1.58], "Zn1": [0.05, -0.05]}, "list_of_orders": [{"order": "the ground state's order (spins opposed in none of the Co2–Fe pairs at 2.43 Å, none at 2.45 Å, none of the Co1–Fe pairs at 2.46 Å and half of the Co1–Co1 pairs at 2.80 Å)", "energy_meV_per_magnetic_atom": -1.6}, {"order": "parallel spins", "energy_meV_per_magnetic_atom": 0}, {"order": "spins opposed in none of the Co2–Fe pairs at 2.43 Å, none at 2.45 Å, half of the Co1–Fe pairs at 2.46 Å and all of the Co1–Co1 pairs at 2.80 Å", "energy_meV_per_magnetic_atom": 34}, {"order": "spins opposed in all of the Co2–Fe pairs at 2.43 Å, none at 2.45 Å, none of the Co1–Fe pairs at 2.46 Å and half of the Co1–Co1 pairs at 2.80 Å", "energy_meV_per_magnetic_atom": 100}]}, "structure": {"cell": {"a": 4.086, "b": 12.222, "c": 5.593}, "sites": [["Fe", "4i", 0, 0.1661, 0], ["Co", "4k", 0, 0, 0.242], ["Co", "8n", 0, 0.3317, 0.2394], ["Zn", "2b", 0.5, 0, 0], ["Zn", "2c", 0.5, 0, 0.5], ["Zn", "4j", 0, 0.1666, 0.5]], "relaxed_in": "r²SCAN", "starting_structure": "a calculated one from the Alexandria database"}, "ground_state": {"method": "r²SCAN", "program": "dft", "energy_above_hull_meV_per_atom": 111}, "notes_on_the_results": {"notes": ["By their coarse meshes of k-points, the list's energies can be several meV off.", "The magnetic order is undecided, since the lowest states are too close to rank with confidence. One of them has a net moment of 7.1 μB per formula unit, and the values are for another. Spins are parallel out to 2.86 Å, and opposed in all of the Co1–Co1 pairs at 2.89 Å and in none of the Fe–Fe pairs at 2.89 Å. The spins form (001) layers 1.4 to 2.9 Å apart, three up and three down.", "This is the lowest state found from 61 collinear starts. The list's distances and energies, per Fe or Co atom, are from rougher runs with fewer k-points, on the structure relaxed from parallel spins. With the two compared states relaxed and with the full k-points, this state lies 3.0 meV per Fe or Co atom below parallel spins. The list leaves out further states, from +36 up."]}}